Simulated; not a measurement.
{"step": "Si3H8* → SiH3SiHSiH3* + H*", "covered_by": "Si*, 12 in the cell, or 9.6 a nm²", "face": "tetragonal WSi₂(112)", "about": "Part of a network of reactions for the thermal atomic layer deposition of WSi2 on itself. The slab was cut from the crystal at rev-vdW-DF2's lattice (a = 3.226, c = 7.858 Å), and is 8.4 Å thick, with its lowest 57% of atoms held and Si outermost. In rev-vdW-DF2 it had the lowest surface energy of 19 endings of 9 low-index faces that aren't polar, each in its smallest cell, at chemical potentials midway between those of the film's equilibria with its two neighbouring solids. In rev-vdW-DF2's tests of this slab with Cl, CO and an adatom, a finer k-mesh than the energies' moved an energy of adsorption by up to 0.005 eV (0.3%), a wider cell (where the site was the same) by 0.04 eV (2.4%), and more held layers by 0.09 eV (5.5%), where the percentages are of those energies' mean size. Its outer atoms shift off their symmetric places, in patterns that lie within 0.02 eV a cell of one another. The film is taken to be this form of the crystal, though it may grow in another, or be amorphous.", "method": "Plane-wave PAW DFT in our DFT code. rev-vdW-DF2 made the structures and vibrations, from starts that learned potentials proposed, and r²SCAN+rVV10, optB88-vdW and RPBE are single points on those structures. optB88-vdW is close kin to rev-vdW-DF2, so their agreement shows little. RPBE has no dispersion, so it binds large fragments too weakly, to the slab and to each other. A star marks what is adsorbed. Energies are electronic, with no zero-point energy unless they say so. PET-MAD ran with D3 dispersion. The slab is W24Si60, with its lowest 48 atoms held, in a cell of 1.24 nm² by 27.5 Å, with a dipole correction. Its k-mesh is 2×2 shifted for structures and 3×3 for energies, which are extrapolated from a Gaussian smearing of 0.2 eV. Each energy had a search for lower electronic states. rev-vdW-DF2's also tested for a magnet, and the other methods have spin only where it found one. In a bond or a structure the slab's atoms are marked (s) and the layer's (l), and z is from the slab's highest atom under the layer alone. Atoms count as bonded within 1.22 times the sum of their covalent radii plus 0.1 Å, and hollows of different stacking aren't told apart. Wavenumbers are with the slab held still, so by the reduced mass the stretch of a bond to one of its atoms is too low, by up to about half where that atom is much the lighter. The layer is held still too, so the stretch of a heavy atom's bond to one of its light atoms can be several times too low. The layer serves as the surface. Its atoms stay near their places in the lowest arrangement found in which all touch the slab, and none of the slab's moves by over about 1.8 Å. Each energy is taken against that layer alone. Whatever the equation names is added to the whole layer. Whether such a layer would form, or last at a process's temperature, isn't tested here. Each reactant and product is at its lowest found, in a cell of its own with the whole layer. But Si3H8* was sought by landing the free molecule, so a lower form may lie behind a barrier. A path may pass through such a form, and the values still count from the given one.", "the_layer_alone_in_rev-vdW-DF2": {"copies_by_their_bonds": {"Si to 1 Si": 4, "Si to 2 Si and 1 W": 3, "Si to 2 Si": 2, "Si to 3 Si and 1 W": 2, "Si to 1 Si and 1 W": 1}, "contacts_of_bonding_length_between_copies": {"Si–Si": 17}, "it_rebuilds_the_face": "It moves atoms of the slab by up to about 0.8 Å."}, "search": "The learned potential PET-MAD began 18 scans and 40 guesses with the bonds half made, and refined the lowest. DFT tried 3 of its lowest paths, and a lower one may exist. Moves between sites are taken to be faster than the step.", "known_errors": ["Against 15 barriers of small molecules on Ru, Rh, Ir and NiAl, derived from measurements (three are those of functionals that match molecular beams, one of them RPBE), the mean absolute error was 0.41 eV (46% of the mean size) in rev-vdW-DF2, 0.50 (55%) in r²SCAN+rVV10, 0.35 (39%) in optB88-vdW and 0.16 (18%) in RPBE. On average rev-vdW-DF2 put the 7 from the gas 0.56 eV (77%) too low, the 5 splittings on the surface 0.29 eV (31%) too low and the 3 recombinations 0.28 eV (22%) too high. In rev-vdW-DF2, 29 differences between them of over 0.2 eV (0.87 on average) were 58% off, and 86% had the right sign. So rev-vdW-DF2 missed our pass mark (0.2 eV and 25%, with differences under 50% off and 85% right in sign). RPBE met it. Trends between faces are barely tested. No measured case had a halogen, a precursor or a large ligand, or was on Mo or a silicide.", "That check is of clean faces. Among spectators only two values were checked, water's binding among O on Ru and CO's barrier to burning among O on Rh (with 0.44 of a layer, against the measured 0.5), and the mean absolute error was 0.18 eV (20% of the mean size) in rev-vdW-DF2, 0.33 (37%) in r²SCAN+rVV10, 0.18 (21%) in optB88-vdW and 0.27 (30%) in RPBE. These are too few for a pass.", "A lower arrangement may exist. A fragment that is no step's reactant has seldom had such a start.", "Of 161 random states and tops on covered faces, a search twice as long from another seed found one lower by over 0.1 eV for 29 (18%), by 1.12 eV at most, and only a higher one for 25. It found one for 1 of the 2 that had none.", "In 14 random cases with no spin in the narrower cells, VASP's r²SCAN+rVV10 gave the saddles' heights over their two ends within 0.008 eV of this program's on average (1.0% of their mean size), and 0.04 eV at worst."], "outcome": "The top is a saddle that was converged on DFT's forces, with a negative curvature along its mode. DFT relaxations from its two sides gave the structures before and after it. Those could stop at 0.05 eV/Å, so either may be a shelf and no true minimum.", "top_above_the_reactants_eV": {"covered": {"rev-vdW-DF2": 0.29, "r²SCAN+rVV10": 0.32, "optB88-vdW": 0.37, "RPBE": 0.46, "range": "0.17 eV, 47% of their mean size (0.08 eV without RPBE)"}, "clean": {"rev-vdW-DF2": 0.31, "r²SCAN+rVV10": 0.32, "optB88-vdW": 0.39, "RPBE": 0.42}}, "top_above_the_free_molecule_eV": {"covered": {"rev-vdW-DF2": -0.5, "r²SCAN+rVV10": -0.42, "optB88-vdW": -0.5, "RPBE": 0.94, "range": "1.44 eV, 244% of their mean size (0.08 eV without RPBE)", "signs": "differ, but only by RPBE's"}, "clean": {"rev-vdW-DF2": -0.23, "r²SCAN+rVV10": -0.2, "optB88-vdW": -0.24, "RPBE": 0.7}}, "top_above_the_products_eV": {"covered": {"rev-vdW-DF2": 1.18, "r²SCAN+rVV10": 1.62, "optB88-vdW": 1.0, "RPBE": 1.61, "range": "0.62 eV, 46% of their mean size (0.62 eV without RPBE)"}, "clean": {"rev-vdW-DF2": 1.63, "r²SCAN+rVV10": 1.81, "optB88-vdW": 1.69, "RPBE": 1.73}}, "reaction_energy_eV": {"covered": {"rev-vdW-DF2": -0.89, "r²SCAN+rVV10": -1.3, "optB88-vdW": -0.63, "RPBE": -1.16, "range": "0.67 eV, 67% of their mean size (0.67 eV without RPBE)", "signs": "agree"}, "clean": {"rev-vdW-DF2": -1.32, "r²SCAN+rVV10": -1.5, "optB88-vdW": -1.3, "RPBE": -1.31}}, "rise_of_the_top_from_the_clean_face_eV": {"rev-vdW-DF2": -0.27, "r²SCAN+rVV10": -0.22, "optB88-vdW": -0.26, "RPBE": 0.24, "range": "0.51 eV, 206% of their mean size (0.05 eV without RPBE)", "signs": "differ, but only by RPBE's"}, "rates": {"about": "By transition-state theory, at kT/h over the highest in free energy of the top and the two sides, with no tunnelling, diffusion or count of equivalent paths. Where two fragments meet, a constant is per site, and is to be multiplied by both coverages. The adsorbate's atoms vibrate harmonically on a rigid slab, with imaginary modes and those under 50 cm⁻¹ raised to that, which understates the entropy of what is loosely bound. They leave out the layer's own vibrations and the entropy of its arrangements.", "°C": [200, 300, 400], "forward": {"rev-vdW-DF2_zero_point_change_to_the_top_eV": -0.06, "rev-vdW-DF2_prefactor_over_the_top_at_300_°C_per_s": "5.6e+11", "log10_rate_constant_per_s": {"rev-vdW-DF2": [9.3, 9.7, 10.0], "r²SCAN+rVV10": [9.0, 9.4, 9.8], "optB88-vdW": [8.4, 9.0, 9.4], "RPBE": [7.5, 8.2, 8.8], "range": [1.8, 1.5, 1.2], "range_without_RPBE": [0.9, 0.7, 0.6]}}, "backward": {"rev-vdW-DF2_zero_point_change_to_the_top_eV": -0.05, "rev-vdW-DF2_prefactor_over_the_top_at_300_°C_per_s": "1.6e+12", "log10_rate_constant_per_s": {"rev-vdW-DF2": [0.1, 2.2, 3.7], "r²SCAN+rVV10": [-4.6, -1.6, 0.4], "optB88-vdW": [2.0, 3.8, 5.0], "RPBE": [-4.5, -1.6, 0.5], "range": [6.6, 5.4, 4.6], "range_without_RPBE": [6.6, 5.4, 4.6]}}, "from_the_gas": {"about": "Of an ideal gas that is trapped at every collision, and then either leaves or takes this step, on 15 sites a nm².", "collisions_per_site_and_s_at_10_Pa": [8400.0, 7600.0, 7000.0], "log10_chance_per_collision": {"rev-vdW-DF2": [-0.1, -0.6, -1.0], "r²SCAN+rVV10": [-0.5, -1.1, -1.6], "optB88-vdW": [-0.1, -0.6, -1.1], "RPBE": [-14.9, -13.1, -11.8], "range": [14.8, 12.5, 10.8], "range_without_RPBE": [0.4, 0.5, 0.6]}}}, "in_rev-vdW-DF2": {"apart": {"Si3H8*": "no bond to the slab", "H*": "H to 1 Si", "SiH3SiHSiH3*": "Si to 1 Si"}, "along_the_path": {"before": {"eV_against_the_top_on_the_structures_mesh": -0.26, "parting_Si5–H7_Å": 1.51, "bonded": "no bond to the slab"}, "top": {"eV_against_the_top_on_the_structures_mesh": 0.0, "parting_Si5–H7_Å": 1.66, "bonded": "Si to 1 Si; H to 1 Si"}, "after": {"eV_against_the_top_on_the_structures_mesh": -0.48, "parting_Si5–H7_Å": 2.58, "bonded": "Si to 1 Si; H to 1 Si"}}, "at_the_top": {"bonds_to_the_slab_Å": {"Si5–Si(l)": [2.79], "H7–Si(s)": [1.85]}, "own_bonds_Å": {"Si1–H2": 1.5, "Si1–H3": 1.5, "Si1–H4": 1.5, "Si1–Si5": 2.37, "Si5–H6": 1.5, "Si5–H7": 1.66, "Si5–Si8": 2.38, "Si8–H9": 1.5, "Si8–H10": 1.5, "Si8–H11": 1.5}, "bader_charge_e": -0.21, "bader_charges_e": {"Si1": 1.87, "Si5": 1.02, "Si8": 1.95}, "work_function_eV": {"the_layer_alone": 4.85, "with_it": 4.81}, "wavenumbers_cm-1": "118i 52 64 74 109 127 136 154 188 367 392 409 433 475 506 559 628 642 812 827 868 880 894 896 902 1185 2070 2076 2097 2113 2123 2129 2143", "structure_Å": "Si1 0.00 0.00 2.89; H2 0.12 0.83 4.13; H3 0.34 0.89 1.72; H4 1.04 -1.08 2.96; Si5 -2.21 -0.82 2.75; H6 -2.30 -2.16 3.43; H7 -2.28 -1.45 1.22; Si8 -3.24 0.67 4.29; H9 -4.73 0.65 4.26; H10 -2.75 0.27 5.65; H11 -2.76 2.07 4.02; Si(l) -4.19 0.28 1.10; Si(s) -1.83 -1.40 -0.58"}}, "notes": ["Si3H8* is taken as it lands from the gas, with no full bond from its Si to the slab. A form with one may be much lower, and may be the one in which it lands on another face.", "The two faces' tops are bound in unlike ways, so their difference includes a change of path.", "In RPBE the reactant lies above the free molecule at this structure, so barriers and rates from that state mean little there."], "doubts": ["Some of these results are doubtful; see the notes after them."], "notes_on_the_results": {"doubts": ["H* moves distant atoms of the slab or the layer by up to 0.43 Å, so its energy may include a change of the face itself.", "SiH3SiHSiH3* moves distant atoms of the slab or the layer by up to 0.68 Å, so its energy may include a change of the face itself."]}, "run_times": ["a search for a fragment's layers with the learned potential PET-MAD (113 atoms): 3,032 s on 16 vCPUs (AMD EPYC).", "anneals by molecular dynamics, and relaxations with a learned potential, and not DFT (96 atoms): 96 s on one shared H100.", "relaxations with a learned potential, and not DFT (96 atoms): 2 s on one shared H100.", "rev-vdW-DF2 relaxation of a slab in our DFT code, 5 runs (96 atoms): 115 to 189 s each on 16 vCPUs (AMD EPYC, Intel Xeon).", "rev-vdW-DF2 single point on a slab in our DFT code, with a search for lower electronic states, 4 runs (96 to 107 atoms): 27 to 336 s each on 16 vCPUs (AMD EPYC).", "a search for a fragment's poses with the learned potential PET-MAD (107 atoms): 990 s on 16 vCPUs (AMD EPYC).", "a search for a step's saddles with the learned potential PET-MAD (107 atoms): 957 s on 16 vCPUs (AMD EPYC).", "rev-vdW-DF2 search for a saddle and its ends in our DFT code, with the learned potential PET-MAD choosing the steps (107 atoms): 893 s on 16 vCPUs (AMD EPYC).", "r²SCAN+rVV10 single point on a slab in our DFT code, with a search for lower electronic states, 2 runs (96 to 107 atoms): 176 to 348 s each on 16 vCPUs (AMD EPYC, Intel Xeon).", "optB88-vdW single point on a slab in our DFT code, with a search for lower electronic states, 2 runs (96 to 107 atoms): 40 s each on 16 vCPUs (AMD EPYC).", "RPBE single point on a slab in our DFT code, with a search for lower electronic states, 2 runs (96 to 107 atoms): 31 to 36 s each on 16 vCPUs (AMD EPYC).", "rev-vdW-DF2 force constants of an adsorbate by finite differences in our DFT code, 2 runs (107 atoms): 441 to 467 s each on 16 vCPUs (AMD EPYC)."]}